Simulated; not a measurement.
{"formula": "InGa7Sb8", "space_group": "F-43m", "property": "Raman spectrum", "method": {"name": "harmonic modes at Γ, from force constants by displacements in r²SCAN+rVV10, and Born charges and Raman tensors by perturbation theory in r²SCAN, with Placzek's formula for a powder's areas at 532 nm and 300 K, off resonance", "program": "The DFT code, with our own scripts for the modes, their symmetries and their areas", "known_error": "In our tests on 40 insulators, half of 110 measured Raman lines were met within 1.4%, and nine in ten within 7%."}, "notes": ["Strongest means of largest area. Widths aren't calculated, and a narrow line may stand taller.", "Only a few kinds of bond are examined in naming a mode's motion, so it may also stretch others.", "The values leave out spin–orbit coupling.", "The remaining notes are on the crystal's structure and ground state.", "With spin–orbit coupling a gap in r²SCAN+rVV10 is usually too narrow, so it needn't be nearer the real one than the gap without."], "caution": "Some of these results are doubtful; see the notes after them.", "structure": {"cell": {"a": 12.317}, "sites": [["In", "4a", 0, 0, 0], ["Ga", "4b", 0.5, 0.5, 0.5], ["Ga", "24g", 0.0002, 0.25, 0.25], ["Sb", "16e", 0.375, 0.375, 0.375], ["Sb", "16e", 0.8707, 0.8707, 0.8707]], "relaxed_in": "r²SCAN+rVV10", "starting_structure": "an ordered model of a disordered alloy, made by putting other elements into a structure from the Materials Project or the Crystallography Open Database and relaxing it with the learned potential PET-OMat"}, "values": {"lines_allowed_by_symmetry": 14, "strongest_line_cm-1": null, "strongest_line_percent_of_area": null, "strongest_line_efficiency_1e-9_per_cm_per_sr": null, "total_efficiency_1e-9_per_cm_per_sr": null, "lines": [{"frequency_cm-1": 39, "symmetry": "T2", "area_percent_of_strongest": null, "kinetic_energy_and_motion": "Sb 53%, In 31%, Ga 16%"}, {"frequency_cm-1": 43, "symmetry": "E", "area_percent_of_strongest": null, "kinetic_energy_and_motion": "Sb 63%, Ga 37%"}, {"frequency_cm-1": 54, "symmetry": "T2", "area_percent_of_strongest": null, "kinetic_energy_and_motion": "Sb 58%, Ga 39%"}, {"frequency_cm-1": 152, "symmetry": "T2", "area_percent_of_strongest": null, "kinetic_energy_and_motion": "Sb 88%"}, {"frequency_cm-1": 155, "symmetry": "A1", "area_percent_of_strongest": null, "kinetic_energy_and_motion": "Sb 95%"}, {"frequency_cm-1": 157, "symmetry": "E", "area_percent_of_strongest": null, "kinetic_energy_and_motion": "Sb 100%"}, {"frequency_cm-1": 165, "symmetry": "A1", "area_percent_of_strongest": null, "kinetic_energy_and_motion": "Sb 95%"}, {"frequency_cm-1": 188, "symmetry": "T2", "area_percent_of_strongest": null, "kinetic_energy_and_motion": "In 45%, Ga 28%, Sb 27%; stretches In–Sb"}, {"frequency_cm-1": 199, "symmetry": "T2", "area_percent_of_strongest": null, "kinetic_energy_and_motion": "Ga 79%, Sb 15%; stretches Ga–Sb"}, {"frequency_cm-1": 201, "symmetry": "A1", "area_percent_of_strongest": null, "kinetic_energy_and_motion": "Ga 90%; stretches Ga–Sb"}, {"frequency_cm-1": 207, "symmetry": "T2", "area_percent_of_strongest": null, "kinetic_energy_and_motion": "Ga 68%, Sb 31%; stretches Ga–Sb"}, {"frequency_cm-1": 211, "symmetry": "T2", "area_percent_of_strongest": null, "kinetic_energy_and_motion": "Ga 67%, Sb 30%; stretches Ga–Sb"}, {"frequency_cm-1": 217, "symmetry": "E", "area_percent_of_strongest": null, "kinetic_energy_and_motion": "Ga 63%, Sb 37%; stretches Ga–Sb"}, {"frequency_cm-1": 221, "symmetry": "T2", "area_percent_of_strongest": null, "kinetic_energy_and_motion": "Ga 64%, Sb 36%; stretches Ga–Sb"}], "optical_modes_by_where_symmetry_allows_them": {"Raman": "3A1 + 3E", "Raman and infrared": "8T2", "neither Raman nor infrared": "4T1"}, "mean_electronic_permittivity": null}, "ground_state": {"method": "r²SCAN+rVV10", "program": "dft", "energy_above_hull_meV_per_atom": 10, "magnetic_order": "none"}, "notes_on_the_results": {"notes": ["In r²SCAN+rVV10 the crystal has almost no gap, so any laser would be in resonance.", "In r²SCAN+rVV10 the least direct gap is only 0.26 eV, under our limit of 0.3 eV, below which the response to a field may not be converged.", "In r²SCAN+rVV10 the least direct gap is only 0.26 eV, under our limit of 0.7 eV, below which a response of third order depends strongly on the gap, and may not be converged. So the lines' areas, the permittivity and any longitudinal frequency are unsettled, and nothing that rests on them counts as a value.", "Its lines under 50 cm⁻¹ aren't counted among the strongest, in the shares or in the efficiencies. They lie close to the laser's own line, and their areas go nearly as the inverse square of an unsure frequency. As calculated, and in percent of the strongest line above 50 cm⁻¹, those areas are 2 at 39 and under 1 at 43 cm⁻¹.", "By the unsettled areas, the line of largest area above 50 cm⁻¹, at 221 cm⁻¹ and of symmetry T2, has an efficiency of 119814 × 10⁻⁹ per cm and steradian, and 85% of the area of all the transverse lines above 50 cm⁻¹. Together, they have 141183 × 10⁻⁹ per cm and steradian.", "With a least direct gap of only 0.26 eV in r²SCAN+rVV10, the Raman strengths are rough, and in our test a gap of 1.2 eV gave ZnO the wrong strongest line. They grow fast as a gap narrows, so any error in the gap shows in them, and a laser of 2.33 eV that is near the real gap, or above it, gives other strengths, by resonance.", "Polar modes are given at their transverse frequencies, with only the Raman area that is scattered within about 15 cm⁻¹ of those. Their longitudinal and oblique waves scatter at other frequencies, up to 229 cm⁻¹, and are left out of the lines, the total and the shares.", "A separate calculation of its harmonic spectrum, by frozen waves, found no imaginary mode at its own wavevectors.", "The remaining notes are on the crystal's structure and ground state.", "In r²SCAN+rVV10, a gap as narrow as this crystal's is often half the real one, or less."]}, "run_times": {"this_property": ["r²SCAN+rVV10 finite-difference Γ-point phonons with their ground state, 2 runs (16 atoms): 2.7 min (5×5×5 k-mesh) and 7.0 min (7×7×7 k-mesh) on 16 vCPUs (AMD EPYC).", "r²SCAN DFPT permittivity and Born charges with their ground state (16 atoms, 5×5×5 k-mesh, 7×7×7 k-mesh for the density and further k-points of its own for the field's response): 2.4 min on 16 vCPUs (AMD EPYC).", "r²SCAN DFPT Raman tensors and χ⁽²⁾ with their ground state (16 atoms, 3×3×3 k-mesh, 5×5×5 k-mesh for the density and further k-points of its own for the field's response): 58 min on 16 vCPUs (AMD EPYC).", "Together these used 19 vCPU-hours."]}}